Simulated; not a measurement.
{"material": "amorphous Al₀.₆B₀.₄O₀.₉₁N₀.₃₉ on Ge", "family": "amorphous insulators on silicon, germanium and other cubic channels", "design": {"channel": "Ge", "host": "Al", "guest": "B", "share": 0.4, "nitrogen": 0.3}, "what": "one periodic stack of amorphous Al₀.₆B₀.₄O₀.₉₁N₀.₃₉ and Ge(001), with two interfaces", "formula": "Al43B29Ge88N32O76", "method": "A stack is periodic, with two abrupt interfaces on Ge(001), and has no native oxide, interlayer, hydrogen or fixed charge. The insulator has just enough extra anions to take the electrons of the faces' cut bonds. The insulator was melted and quenched between the faces by the learned potential PET-MAD, with every mass set to 25 u, under restraints that keep the channel whole, its back bonds free of anions, the anions apart and the film unpolarised. Then r²SCAN relaxed it for up to about eight steps at one k-point, with the channel's inner planes held, and lined up the two sides by the potentials at their atoms. The insulator's edges are medians over 6 cells of the glass alone, which PET-MAD quenched and r²SCAN relaxed. They are from PBE0 with 1/ε∞ of exact exchange, in one snapshot of PET-MAD's zero-point and 300 K vibrations. The channel's edges are HSE06's at r²SCAN's lattice, with the valence edge raised as spin–orbit coupling raises r²SCAN's. The code is our DFT code, but for the channel's lattice and spin–orbit shift and the glass's ε∞, which are VASP's.", "check_against_measurements": {"summary": "This method failed its check, against internal photoemission from one group on 12 channels and photoemission from seven groups on silicon. Between channels, a change in the insulator's conduction edge over the channel's valence edge was 0.68 eV off (root mean square), where 0.5 was allowed and predicting no change gives 0.70. A change of insulator was 0.69 eV off for electrons, against 0.64, and 0.87 for holes, against 0.92. Without silica, both were about twice as far off as predicting no change. Against internal photoemission, the conduction edges of insulators other than silica lay 0.5 eV too low on silicon, on average, and 0.5 eV too high on germanium. Barriers for holes were 0.7 eV too high on average, and Al₂O₃'s and HfO₂'s on silicon 0.9 to 2.3 eV too high. Nine of the alloy channels weren't compared, SiGe among them. The channel's gap, which the barrier for electrons subtracts, is unchecked, as are the density, the permittivity and the bonds.", "properties": {}}, "caveats": ["The potential feels no long-range field, and it sets where the ions near the interface end up, and so the interface's dipole. Melting eight pairs again in r²SCAN moved their mean barriers by up to 0.7 eV, and the standard errors leave that out.", "A stack has a gap if r²SCAN gives it over 0.3 eV at its one k-point. The others are averaged in, and the mean is unsound if they are the majority.", "By our own rule, a cell is partly crystallised if its cations' strongest Bragg peak is over half a perfect crystal's. Glassy ones have 0.15 to 0.4 of it, and some lie between.", "The hybrid's gaps of these glasses can miss those of real films by about 2 eV either way. Silica's is 9.9 eV against a measured 8.9 (Afanas'ev and Stesmans, 2000)."], "against_photoemission": "This very pair wasn't compared. In the check's Al₂O₃ on Ge, the insulator's conduction edge over the channel's valence edge is 0.58 eV above one group's measured value, and the barrier for holes is 0.48 eV above what follows from that group's gap of the insulator. Nitrogen moves the valence edge, and this design may miss by another amount.", "this_stack": {"electron_barrier_ev": null, "hole_barrier_ev": null, "r2scan_gap_at_one_k_point_ev": 0.038}, "mean_of_all_stacks": {"electron_barrier_ev": null, "hole_barrier_ev": null, "percent_with_a_gap": 0.0}, "partly_crystallised": false, "strongest_bragg_peak_of_the_cations": 0.167, "mean_atom_of_the_channel_faces": {"bonds_to_insulator_anions": 1.938, "bonds_to_insulator_cations": 0.188, "bonds_along_the_face": 0.0, "share_with_under_four_bonds": 0.188}, "largest_force_left_ev_angstrom": 0.063, "quench_ps": 14.1, "structure_from_learned_potential": {"lattice_angstrom": [[11.361, 0.0, 0.0], [0.0, 11.361, 0.0], [0.0, 0.0, 32.829]], "sites_fractional": [["Ge", 0.0468, 0.0364, 0.4395], ["Ge", 0.2514, 0.2411, 0.4319], ["Ge", 0.9842, 0.4825, 0.4284], ["Ge", 0.2768, 0.7823, 0.4274], ["Ge", 0.4967, 0.9888, 0.4319], ["Ge", 0.7796, 0.2776, 0.4292], ["Ge", 0.5362, 0.5318, 0.4309], ["Ge", 0.7556, 0.767, 0.4414], ["Ge", 0.1348, 0.3793, 0.3889], ["Ge", 0.3888, 0.1323, 0.3888], ["Ge", 0.1321, 0.893, 0.3874], ["Ge", 0.3824, 0.631, 0.39], ["Ge", 0.6422, 0.3896, 0.3863], ["Ge", 0.8916, 0.1273, 0.3896], ["Ge", 0.6408, 0.8776, 0.3899], ["Ge", 0.8753, 0.6416, 0.3925], ["Ge", 0.0068, 0.2564, 0.3453], ["Ge", 0.2593, 0.011, 0.345], ["Ge", 0.0052, 0.7578, 0.3478], ["Ge", 0.2566, 0.5053, 0.347], ["Ge", 0.5093, 0.26, 0.3466], ["Ge", 0.7574, 0.0078, 0.3469], ["Ge", 0.5076, 0.7555, 0.3467], ["Ge", 0.7622, 0.5141, 0.3445], ["Ge", 0.125, 0.125, 0.3028], ["Ge", 0.375, 0.375, 0.3028], ["Ge", 0.125, 0.625, 0.3028], ["Ge", 0.375, 0.875, 0.3028], ["Ge", 0.625, 0.125, 0.3028], ["Ge", 0.875, 0.375, 0.3028], ["Ge", 0.625, 0.625, 0.3028], ["Ge", 0.875, 0.875, 0.3028], ["Ge", 0.0, 0.0, 0.2595], ["Ge", 0.25, 0.25, 0.2595], ["Ge", 0.0, 0.5, 0.2595], ["Ge", 0.25, 0.75, 0.2595], ["Ge", 0.5, 0.0, 0.2595], ["Ge", 0.75, 0.25, 0.2595], ["Ge", 0.5, 0.5, 0.2595], ["Ge", 0.75, 0.75, 0.2595], ["Ge", 0.125, 0.375, 0.2163], ["Ge", 0.375, 0.125, 0.2163], ["Ge", 0.125, 0.875, 0.2163], ["Ge", 0.375, 0.625, 0.2163], ["Ge", 0.625, 0.375, 0.2163], ["Ge", 0.875, 0.125, 0.2163], ["Ge", 0.625, 0.875, 0.2163], ["Ge", 0.875, 0.625, 0.2163], ["Ge", 0.0, 0.25, 0.173], ["Ge", 0.25, 0.0, 0.173], ["Ge", 0.0, 0.75, 0.173], ["Ge", 0.25, 0.5, 0.173], ["Ge", 0.5, 0.25, 0.173], ["Ge", 0.75, 0.0, 0.173], ["Ge", 0.5, 0.75, 0.173], ["Ge", 0.75, 0.5, 0.173], ["Ge", 0.125, 0.125, 0.1298], ["Ge", 0.375, 0.375, 0.1298], ["Ge", 0.125, 0.625, 0.1298], ["Ge", 0.375, 0.875, 0.1298], ["Ge", 0.625, 0.125, 0.1298], ["Ge", 0.875, 0.375, 0.1298], ["Ge", 0.625, 0.625, 0.1298], ["Ge", 0.875, 0.875, 0.1298], ["Ge", 0.9969, 0.994, 0.0864], ["Ge", 0.2514, 0.2521, 0.0873], ["Ge", 0.9999, 0.4924, 0.0875], ["Ge", 0.2502, 0.7493, 0.0858], ["Ge", 0.5034, 0.9954, 0.0854], ["Ge", 0.7537, 0.2523, 0.0846], ["Ge", 0.5053, 0.4937, 0.0847], ["Ge", 0.7466, 0.7561, 0.0851], ["Ge", 0.1188, 0.3616, 0.0429], ["Ge", 0.3712, 0.1196, 0.0463], ["Ge", 0.1108, 0.8604, 0.0426], ["Ge", 0.3754, 0.6222, 0.0444], ["Ge", 0.6236, 0.3642, 0.0369], ["Ge", 0.8732, 0.1158, 0.0422], ["Ge", 0.6184, 0.8733, 0.0369], ["Ge", 0.8658, 0.6134, 0.0484], ["Ge", 0.056, 0.1762, 0.0062], ["Ge", 0.2327, 0.0009, 0.0066], ["Ge", 0.0043, 0.7042, 0.0023], ["Ge", 0.2249, 0.5143, 0.0054], ["Ge", 0.4695, 0.1955, 0.9857], ["Ge", 0.7169, 0.0332, 0.9952], ["Ge", 0.506, 0.7257, 0.9952], ["Ge", 0.7318, 0.5218, 0.9988], ["O", 0.3354, 0.1822, 0.8763], ["B", 0.8416, 0.6575, 0.9385], ["Al", 0.7214, 0.1892, 0.9336], ["N", 0.9756, 0.4828, 0.5592], ["N", 0.4968, 0.4511, 0.8179], ["O", 0.286, 0.3739, 0.7662], ["Al", 0.6504, 0.3725, 0.5034], ["O", 0.0043, 0.0148, 0.5424], ["Al", 0.2411, 0.3451, 0.7147], ["Al", 0.825, 0.4645, 0.5771], ["B", 0.4827, 0.3337, 0.5709], ["O", 0.5936, 0.0811, 0.8259], ["N", 0.6499, 0.4315, 0.7317], ["B", 0.0604, 0.2545, 0.9248], ["N", 0.3448, 0.6017, 0.6346], ["N", 0.1927, 0.4903, 0.6985], ["O", 0.6602, 0.8132, 0.7304], ["N", 0.0369, 0.625, 0.6526], ["O", 0.6144, 0.6601, 0.4541], ["O", 0.6083, 0.2853, 0.8469], ["B", 0.3907, 0.407, 0.9523], ["O", 0.7775, 0.4213, 0.5275], ["O", 0.5514, 0.29, 0.5331], ["N", 0.7172, 0.6318, 0.8397], ["Al", 0.182, 0.6207, 0.7333], ["N", 0.4416, 0.7517, 0.9451], ["Al", 0.3476, 0.4986, 0.6776], ["N", 0.3971, 0.421, 0.5583], ["O", 0.084, 0.9911, 0.7013], ["N", 0.822, 0.5328, 0.9515], ["O", 0.7087, 0.1004, 0.6187], ["Al", 0.4559, 0.2431, 0.658], ["O", 0.4432, 0.5024, 0.7219], ["O", 0.3693, 0.1603, 0.9465], ["Al", 0.9112, 0.1156, 0.5144], ["O", 0.229, 0.7557, 0.829], ["B", 0.568, 0.508, 0.7104], ["O", 0.9145, 0.3906, 0.7499], ["N", 0.0043, 0.3197, 0.6698], ["O", 0.0868, 0.9172, 0.4828], ["B", 0.2803, 0.843, 0.709], ["O", 0.624, 0.6279, 0.9847], ["N", 0.28, 0.9429, 0.6791], ["N", 0.5876, 0.587, 0.6772], ["B", 0.6351, 0.171, 0.851], ["O", 0.7094, 0.1379, 0.8827], ["N", 0.7663, 0.007, 0.6856], ["Al", 0.0113, 0.9372, 0.8361], ["O", 0.7812, 0.7035, 0.9069], ["B", 0.3475, 0.8398, 0.9449], ["Al", 0.1815, 0.5776, 0.4947], ["O", 0.6605, 0.8962, 0.8753], ["B", 0.3561, 0.4927, 0.8888], ["B", 0.7883, 0.0632, 0.6488], ["Al", 0.9344, 0.7421, 0.7694], ["Al", 0.7739, 0.9836, 0.891], ["O", 0.546, 0.036, 0.4813], ["O", 0.1495, 0.4613, 0.6069], ["O", 0.3375, 0.9062, 0.9807], ["O", 0.1184, 0.6115, 0.9839], ["B", 0.9695, 0.4993, 0.8712], ["B", 0.6906, 0.6705, 0.8812], ["O", 0.3338, 0.3347, 0.6715], ["O", 0.6806, 0.6359, 0.5389], ["N", 0.4902, 0.0126, 0.7466], ["Al", 0.3885, 0.4023, 0.5027], ["B", 0.6585, 0.6452, 0.5796], ["B", 0.3937, 0.1265, 0.906], ["N", 0.8753, 0.3866, 0.4525], ["O", 0.1623, 0.9779, 0.8502], ["O", 0.9087, 0.9832, 0.8695], ["O", 0.4121, 0.8793, 0.8362], ["O", 0.897, 0.1107, 0.6352], ["B", 0.2036, 0.2917, 0.7795], ["Al", 0.7821, 0.856, 0.7039], ["O", 0.9105, 0.0543, 0.4658], ["B", 0.0656, 0.2414, 0.5515], ["Al", 0.5548, 0.5897, 0.8351], ["N", 0.5694, 0.714, 0.5979], ["B", 0.133, 0.8044, 0.493], ["O", 0.3173, 0.0245, 0.5208], ["O", 0.6716, 0.2036, 0.7523], ["O", 0.2809, 0.4424, 0.8633], ["O", 0.9186, 0.1419, 0.7344], ["Al", 0.9893, 0.0024, 0.7405], ["B", 0.4643, 0.6707, 0.9101], ["O", 0.0644, 0.6586, 0.765], ["B", 0.6362, 0.305, 0.7205], ["O", 0.4725, 0.0401, 0.899], ["O", 0.2759, 0.8578, 0.9133], ["O", 0.7871, 0.04, 0.9445], ["O", 0.677, 0.2478, 0.471], ["N", 0.8362, 0.7375, 0.668], ["Al", 0.9897, 0.2803, 0.7275], ["Al", 0.2732, 0.8732, 0.8614], ["O", 0.1808, 0.2286, 0.5466], ["O", 0.7784, 0.3274, 0.9382], ["Al", 0.7366, 0.609, 0.6589], ["O", 0.3648, 0.6127, 0.8943], ["N", 0.2215, 0.7388, 0.699], ["B", 0.0877, 0.5128, 0.5728], ["O", 0.4302, 0.4214, 0.9139], ["N", 0.0995, 0.8039, 0.5351], ["O", 0.4858, 0.8269, 0.6722], ["O", 0.2911, 0.0426, 0.7759], ["O", 0.5358, 0.2673, 0.7011], ["Al", 0.1943, 0.6928, 0.6479], ["N", 0.5135, 0.2778, 0.6069], ["O", 0.5312, 0.4536, 0.4793], ["O", 0.0401, 0.0195, 0.7903], ["O", 0.2836, 0.6088, 0.7733], ["B", 0.3751, 0.9769, 0.7579], ["N", 0.3536, 0.8497, 0.747], ["N", 0.1779, 0.2385, 0.8154], ["Al", 0.1785, 0.0794, 0.808], ["Al", 0.6042, 0.7208, 0.5049], ["Al", 0.299, 0.5175, 0.5876], ["B", 0.1773, 0.0153, 0.6767], ["B", 0.773, 0.6305, 0.8049], ["Al", 0.2476, 0.1494, 0.5073], ["O", 0.1211, 0.2933, 0.8969], ["O", 0.9033, 0.8696, 0.7408], ["N", 0.1928, 0.7227, 0.4696], ["O", 0.4688, 0.2541, 0.7932], ["O", 0.9173, 0.7338, 0.9582], ["N", 0.1583, 0.1365, 0.4584], ["O", 0.0426, 0.5109, 0.4795], ["Al", 0.8261, 0.1885, 0.5904], ["B", 0.9411, 0.6876, 0.661], ["O", 0.005, 0.225, 0.5869], ["O", 0.8071, 0.3396, 0.6093], ["Al", 0.1, 0.6744, 0.8194], ["O", 0.7388, 0.5757, 0.6034], ["Al", 0.0795, 0.4668, 0.6587], ["O", 0.1667, 0.1098, 0.6499], ["O", 0.1415, 0.2545, 0.7411], ["O", 0.5491, 0.0641, 0.5549], ["Al", 0.5313, 0.9582, 0.8583], ["Al", 0.4921, 0.6855, 0.6471], ["N", 0.177, 0.5974, 0.5526], ["Al", 0.2426, 0.2947, 0.8614], ["Al", 0.0388, 0.1841, 0.6386], ["Al", 0.6327, 0.1412, 0.5164], ["N", 0.0383, 0.5639, 0.8509], ["O", 0.9879, 0.7927, 0.818], ["N", 0.8199, 0.6261, 0.7679], ["B", 0.5047, 0.8035, 0.5749], ["N", 0.7785, 0.1508, 0.5396], ["O", 0.458, 0.3533, 0.9822], ["B", 0.522, 0.3309, 0.8189], ["N", 0.5686, 0.6493, 0.8885], ["O", 0.8263, 0.4977, 0.6803], ["O", 0.1741, 0.7667, 0.6022], ["Al", 0.5219, 0.8671, 0.7249], ["O", 0.3907, 0.8786, 0.4465], ["N", 0.5086, 0.8172, 0.5309], ["Al", 0.4556, 0.9694, 0.5265], ["O", 0.297, 0.4971, 0.4771], ["O", 0.4658, 0.0849, 0.6437], ["O", 0.9981, 0.2163, 0.9541], ["N", 0.6227, 0.1585, 0.9777], ["Al", 0.4073, 0.9408, 0.6456], ["O", 0.2802, 0.4504, 0.9604], ["Al", 0.7704, 0.1366, 0.7183], ["Al", 0.3543, 0.7498, 0.7936], ["Al", 0.803, 0.4854, 0.7378], ["B", 0.0575, 0.9229, 0.5271], ["B", 0.1496, 0.7258, 0.5654], ["Al", 0.5617, 0.1238, 0.6031], ["Al", 0.8441, 0.3537, 0.6618], ["Al", 0.9342, 0.4112, 0.5079], ["O", 0.433, 0.8837, 0.5953], ["B", 0.8305, 0.4288, 0.9269], ["O", 0.336, 0.2641, 0.4802], ["O", 0.899, 0.4285, 0.8916], ["O", 0.4817, 0.6652, 0.7963], ["O", 0.9914, 0.2606, 0.517], ["Al", 0.3998, 0.5042, 0.7774], ["O", 0.7509, 0.2656, 0.6895], ["Al", 0.545, 0.1354, 0.7746]]}, "structure_after_r2scan": {"lattice_angstrom": [[11.361, 0.0, 0.0], [0.0, 11.361, 0.0], [0.0, 0.0, 32.829]], "sites_fractional": [["Ge", 0.0703, 0.0169, 0.4381], ["Ge", 0.2506, 0.237, 0.4326], ["Ge", 0.9742, 0.48, 0.4282], ["Ge", 0.2692, 0.7762, 0.4274], ["Ge", 0.4871, 0.9825, 0.4329], ["Ge", 0.7542, 0.2925, 0.4295], ["Ge", 0.5228, 0.5317, 0.4307], ["Ge", 0.7485, 0.7592, 0.4411], ["Ge", 0.1289, 0.3749, 0.3917], ["Ge", 0.3872, 0.13, 0.3897], ["Ge", 0.1339, 0.8863, 0.3833], ["Ge", 0.3722, 0.6275, 0.389], ["Ge", 0.6277, 0.396, 0.3843], ["Ge", 0.8572, 0.1338, 0.3959], ["Ge", 0.6299, 0.8715, 0.3912], ["Ge", 0.8713, 0.6381, 0.3925], ["Ge", 0.001, 0.2454, 0.3495], ["Ge", 0.261, 0.0118, 0.3438], ["Ge", 0.9993, 0.7527, 0.3465], ["Ge", 0.2492, 0.4981, 0.3466], ["Ge", 0.5045, 0.2565, 0.3455], ["Ge", 0.7494, 0.9987, 0.3479], ["Ge", 0.5028, 0.7512, 0.3465], ["Ge", 0.7603, 0.5132, 0.344], ["Ge", 0.125, 0.125, 0.3028], ["Ge", 0.375, 0.375, 0.3028], ["Ge", 0.125, 0.625, 0.3028], ["Ge", 0.375, 0.875, 0.3028], ["Ge", 0.625, 0.125, 0.3028], ["Ge", 0.875, 0.375, 0.3028], ["Ge", 0.625, 0.625, 0.3028], ["Ge", 0.875, 0.875, 0.3028], ["Ge", 0.0, 0.0, 0.2595], ["Ge", 0.25, 0.25, 0.2595], ["Ge", 0.0, 0.5, 0.2595], ["Ge", 0.25, 0.75, 0.2595], ["Ge", 0.5, 0.0, 0.2595], ["Ge", 0.75, 0.25, 0.2595], ["Ge", 0.5, 0.5, 0.2595], ["Ge", 0.75, 0.75, 0.2595], ["Ge", 0.125, 0.375, 0.2163], ["Ge", 0.375, 0.125, 0.2163], ["Ge", 0.125, 0.875, 0.2163], ["Ge", 0.375, 0.625, 0.2163], ["Ge", 0.625, 0.375, 0.2163], ["Ge", 0.875, 0.125, 0.2163], ["Ge", 0.625, 0.875, 0.2163], ["Ge", 0.875, 0.625, 0.2163], ["Ge", 0.0, 0.25, 0.173], ["Ge", 0.25, 0.0, 0.173], ["Ge", 0.0, 0.75, 0.173], ["Ge", 0.25, 0.5, 0.173], ["Ge", 0.5, 0.25, 0.173], ["Ge", 0.75, 0.0, 0.173], ["Ge", 0.5, 0.75, 0.173], ["Ge", 0.75, 0.5, 0.173], ["Ge", 0.125, 0.125, 0.1298], ["Ge", 0.375, 0.375, 0.1298], ["Ge", 0.125, 0.625, 0.1298], ["Ge", 0.375, 0.875, 0.1298], ["Ge", 0.625, 0.125, 0.1298], ["Ge", 0.875, 0.375, 0.1298], ["Ge", 0.625, 0.625, 0.1298], ["Ge", 0.875, 0.875, 0.1298], ["Ge", 0.9954, 0.9939, 0.0861], ["Ge", 0.2507, 0.2515, 0.0879], ["Ge", 0.9982, 0.4932, 0.0877], ["Ge", 0.2472, 0.7509, 0.0857], ["Ge", 0.5028, 0.9945, 0.0859], ["Ge", 0.7533, 0.2496, 0.0848], ["Ge", 0.5009, 0.4971, 0.0847], ["Ge", 0.7453, 0.7561, 0.0851], ["Ge", 0.1165, 0.361, 0.0441], ["Ge", 0.3676, 0.1156, 0.0472], ["Ge", 0.1052, 0.8582, 0.0414], ["Ge", 0.3716, 0.6249, 0.0435], ["Ge", 0.6262, 0.3707, 0.0391], ["Ge", 0.8724, 0.1165, 0.0417], ["Ge", 0.6151, 0.8716, 0.0363], ["Ge", 0.8625, 0.6123, 0.0483], ["Ge", 0.0532, 0.1801, 0.0066], ["Ge", 0.2313, 0.9969, 0.0068], ["Ge", 0.9989, 0.7008, 0.0009], ["Ge", 0.2208, 0.5125, 0.0067], ["Ge", 0.4646, 0.1897, 0.9874], ["Ge", 0.7142, 0.0326, 0.9963], ["Ge", 0.5022, 0.7255, 0.9942], ["Ge", 0.7277, 0.5215, 0.9981], ["O", 0.3309, 0.1658, 0.8766], ["B", 0.8355, 0.6506, 0.9372], ["Al", 0.7105, 0.1847, 0.9333], ["N", 0.9592, 0.4785, 0.5591], ["N", 0.4872, 0.4436, 0.8157], ["O", 0.2698, 0.3658, 0.7664], ["Al", 0.633, 0.3735, 0.5045], ["O", 0.9833, 0.0133, 0.5326], ["Al", 0.2217, 0.338, 0.7153], ["Al", 0.8096, 0.4551, 0.5768], ["B", 0.4662, 0.3319, 0.5715], ["O", 0.579, 0.0736, 0.8262], ["N", 0.6324, 0.4217, 0.7302], ["B", 0.0518, 0.2547, 0.9258], ["N", 0.3243, 0.5965, 0.6348], ["N", 0.1727, 0.482, 0.6985], ["O", 0.6431, 0.8045, 0.7281], ["N", 0.0192, 0.6151, 0.6504], ["O", 0.6027, 0.6586, 0.4534], ["O", 0.5975, 0.2787, 0.8455], ["B", 0.3882, 0.4007, 0.9559], ["O", 0.764, 0.4154, 0.5269], ["O", 0.5361, 0.2896, 0.5339], ["N", 0.7055, 0.6225, 0.8388], ["Al", 0.1626, 0.6133, 0.7327], ["N", 0.4335, 0.7476, 0.9445], ["Al", 0.3268, 0.4906, 0.6772], ["N", 0.3813, 0.4194, 0.5587], ["O", 0.0684, 0.9882, 0.7004], ["N", 0.8173, 0.5268, 0.9512], ["O", 0.6941, 0.0938, 0.6152], ["Al", 0.4348, 0.2364, 0.6578], ["O", 0.4253, 0.4945, 0.7213], ["O", 0.3661, 0.1598, 0.9473], ["Al", 0.8979, 0.1207, 0.5049], ["O", 0.2143, 0.7487, 0.8284], ["B", 0.5488, 0.4995, 0.7093], ["O", 0.8968, 0.3798, 0.7483], ["N", 0.9863, 0.3086, 0.6681], ["O", 0.0608, 0.901, 0.4777], ["B", 0.2628, 0.8342, 0.7078], ["O", 0.6173, 0.6238, 0.9849], ["N", 0.2627, 0.9335, 0.6773], ["N", 0.5697, 0.5779, 0.6763], ["B", 0.6226, 0.1641, 0.8504], ["O", 0.6959, 0.1323, 0.8827], ["N", 0.7475, 0.9983, 0.6823], ["Al", 0.9961, 0.9293, 0.8355], ["O", 0.7729, 0.6942, 0.906], ["B", 0.3394, 0.8355, 0.9438], ["Al", 0.1693, 0.5711, 0.4947], ["O", 0.6497, 0.8893, 0.8756], ["B", 0.3535, 0.4787, 0.8917], ["B", 0.7724, 0.0535, 0.6454], ["Al", 0.9165, 0.7346, 0.7686], ["Al", 0.7617, 0.9784, 0.8906], ["O", 0.535, 0.0331, 0.481], ["O", 0.1335, 0.4531, 0.6058], ["O", 0.3323, 0.905, 0.9795], ["O", 0.1137, 0.6071, 0.9844], ["B", 0.9655, 0.4895, 0.872], ["B", 0.6811, 0.6615, 0.8804], ["O", 0.3128, 0.3261, 0.6718], ["O", 0.6574, 0.6223, 0.5379], ["N", 0.4754, 0.0038, 0.746], ["Al", 0.3765, 0.3991, 0.5034], ["B", 0.6379, 0.6325, 0.5788], ["B", 0.3898, 0.1165, 0.9075], ["N", 0.8614, 0.3893, 0.4524], ["O", 0.147, 0.9692, 0.8496], ["O", 0.897, 0.978, 0.8699], ["O", 0.399, 0.8752, 0.8375], ["O", 0.8823, 0.0972, 0.6316], ["B", 0.1879, 0.2825, 0.7799], ["Al", 0.7655, 0.8474, 0.7018], ["O", 0.9184, 0.0735, 0.4484], ["B", 0.0509, 0.2358, 0.5488], ["Al", 0.5425, 0.584, 0.8344], ["N", 0.5498, 0.7032, 0.5974], ["B", 0.1179, 0.7944, 0.4914], ["O", 0.3003, 0.0162, 0.5239], ["O", 0.6544, 0.1937, 0.751], ["O", 0.2825, 0.4232, 0.866], ["O", 0.8987, 0.1314, 0.7333], ["Al", 0.9729, 0.9937, 0.7394], ["B", 0.4557, 0.6621, 0.9102], ["O", 0.0462, 0.6507, 0.7649], ["B", 0.6195, 0.293, 0.7189], ["O", 0.4685, 0.0291, 0.9026], ["O", 0.2642, 0.8512, 0.9132], ["O", 0.7766, 0.0364, 0.9446], ["O", 0.6549, 0.253, 0.4703], ["N", 0.8181, 0.7284, 0.6658], ["Al", 0.9717, 0.2688, 0.7263], ["Al", 0.2594, 0.866, 0.8608], ["O", 0.1668, 0.2275, 0.5451], ["O", 0.7654, 0.3234, 0.9381], ["Al", 0.7186, 0.5995, 0.6578], ["O", 0.3571, 0.5991, 0.8966], ["N", 0.1998, 0.7323, 0.6985], ["B", 0.0712, 0.5077, 0.5727], ["O", 0.4302, 0.4125, 0.9179], ["N", 0.0808, 0.8003, 0.5331], ["O", 0.4682, 0.8198, 0.67], ["O", 0.2749, 0.0325, 0.7746], ["O", 0.5168, 0.2586, 0.7004], ["Al", 0.1742, 0.6885, 0.647], ["N", 0.4947, 0.2763, 0.6078], ["O", 0.5168, 0.4566, 0.4797], ["O", 0.0237, 0.0105, 0.7893], ["O", 0.2663, 0.6005, 0.7724], ["B", 0.3599, 0.9676, 0.7568], ["N", 0.339, 0.8399, 0.7454], ["N", 0.1663, 0.2272, 0.8158], ["Al", 0.1631, 0.0688, 0.8068], ["Al", 0.5841, 0.7099, 0.5043], ["Al", 0.2812, 0.5133, 0.5877], ["B", 0.1602, 0.0063, 0.6745], ["B", 0.7575, 0.6191, 0.8031], ["Al", 0.243, 0.1455, 0.509], ["O", 0.1195, 0.2736, 0.8976], ["O", 0.8859, 0.8614, 0.7393], ["N", 0.1854, 0.7163, 0.4698], ["O", 0.4539, 0.2449, 0.7934], ["O", 0.9114, 0.7278, 0.9568], ["N", 0.1621, 0.1263, 0.459], ["O", 0.0291, 0.5101, 0.4796], ["Al", 0.8143, 0.1753, 0.5857], ["B", 0.9231, 0.6781, 0.6585], ["O", 0.9882, 0.2129, 0.5834], ["O", 0.792, 0.3261, 0.6069], ["Al", 0.0837, 0.6681, 0.8189], ["O", 0.7188, 0.5643, 0.6025], ["Al", 0.0621, 0.4573, 0.6577], ["O", 0.1488, 0.0971, 0.6461], ["O", 0.1225, 0.2468, 0.7418], ["O", 0.5321, 0.0652, 0.5549], ["Al", 0.5193, 0.9503, 0.8592], ["Al", 0.473, 0.6764, 0.6466], ["N", 0.1599, 0.5943, 0.5525], ["Al", 0.2386, 0.2778, 0.8612], ["Al", 0.0218, 0.1739, 0.6361], ["Al", 0.6141, 0.1367, 0.5146], ["N", 0.0333, 0.555, 0.8516], ["O", 0.9698, 0.7846, 0.8176], ["N", 0.8029, 0.617, 0.7659], ["B", 0.4899, 0.7929, 0.5738], ["N", 0.7664, 0.139, 0.5334], ["O", 0.4528, 0.3487, 0.9873], ["B", 0.5108, 0.3222, 0.8176], ["N", 0.5592, 0.641, 0.8883], ["O", 0.8071, 0.4863, 0.6787], ["O", 0.1544, 0.7646, 0.6012], ["Al", 0.5045, 0.8589, 0.7232], ["O", 0.3774, 0.8757, 0.4468], ["N", 0.4934, 0.8093, 0.53], ["Al", 0.4343, 0.9586, 0.5353], ["O", 0.281, 0.4869, 0.4766], ["O", 0.4483, 0.0795, 0.6425], ["O", 0.9891, 0.2328, 0.9571], ["N", 0.6194, 0.1585, 0.9803], ["Al", 0.3908, 0.9352, 0.6441], ["O", 0.2768, 0.4434, 0.9629], ["Al", 0.7516, 0.1256, 0.7162], ["Al", 0.3363, 0.7404, 0.792], ["Al", 0.7875, 0.4762, 0.7362], ["B", 0.0348, 0.9151, 0.5225], ["B", 0.1313, 0.7226, 0.5646], ["Al", 0.5459, 0.124, 0.6032], ["Al", 0.825, 0.3423, 0.6598], ["Al", 0.9196, 0.4122, 0.5074], ["O", 0.42, 0.8826, 0.592], ["B", 0.8239, 0.4215, 0.927], ["O", 0.3316, 0.2581, 0.4814], ["O", 0.8986, 0.4158, 0.8933], ["O", 0.4636, 0.6575, 0.7969], ["O", 0.9796, 0.2586, 0.5135], ["Al", 0.383, 0.4966, 0.7766], ["O", 0.7302, 0.2565, 0.6881], ["Al", 0.5293, 0.1255, 0.7744]]}, "definitions": "The barrier for holes is the channel's valence edge less the insulator's, and that for electrons is the insulator's conduction edge less the channel's. By our own rule, the glass's valence edge passes over one filled level for every 20 anions, which in oxides usually puts it 0.2 to 0.7 eV under the highest, and with nitrogen can put it further. Its conduction edge passes over up to as many empty levels that are spread over fewer than ten atoms.", "notes_on_the_results": {"why_null": "Most of this design's stacks have no gap, so charge can cross their interfaces and pin the line-up. The mean barriers are left null, as are those of each stack with no gap."}, "run_times": ["r²SCAN and HSE06 on the channel's crystal in our DFT code (8 atoms): 44 s on 16 vCPUs (Intel Xeon).", "melt, quench and vibrations of the glass with PET-MAD, 6 runs (138 atoms): 2,844 to 3,070 s each on 4 vCPUs (AMD EPYC).", "r²SCAN relaxation of the glass in our DFT code, 6 runs (138 atoms): 166 to 634 s each on 16 vCPUs (AMD EPYC, Intel Xeon).", "levels of the glass in our DFT code, once with HSE06 and twice with dielectric-dependent PBE0, 6 runs (138 atoms): 172 to 246 s each on 16 vCPUs (AMD EPYC, Intel Xeon).", "melt and quench of the insulator on the channel with PET-MAD, 10 runs (268 atoms): 653 to 1,098 s each on 16 vCPUs (Intel Xeon).", "r²SCAN relaxation of the stack in our DFT code, 10 runs (268 atoms): 313 to 1,030 s each on 16 vCPUs (AMD EPYC, Intel Xeon)."]}